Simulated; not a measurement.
{"formula": "Nd2HgO4", "space_group": "C2/m", "property": "Seebeck coefficient against doping and temperature", "of": {"carriers": "holes"}, "method": {"name": "Boltzmann equation at a constant relaxation time, on r²SCAN's bands with spin–orbit coupling", "program": "VASP 6.6.1 and BoltzTraP2 26.3.1", "known_error": "In our only tests with gaps over 1 eV in r²SCAN, on three oxides and TiCoSb, whose gaps reach 2.2 eV, it fell short of all 14 measured coefficients, typically by a third."}, "notes": ["The bands are VASP's, with its own PAW files, since our DFT code can't give spin–orbit coupling with the PAW files that we made to hold 4f in the core. So their gap without the coupling can differ from the ground state's.", "BoltzTraP2 interpolated the bands from 100 k-points that symmetry leaves distinct, and misses further points near the edges by about 2 meV.", "Each mass is that of one parabolic band with as many holes and the same conductivity or Seebeck coefficient.", "The values without an axis are for grains of all orientations side by side. In so low a symmetry the axes are the conductivity's principal ones, which are found anew at each doping and temperature.", "While one sign of carrier conducts, the coefficient depends on how the relaxation time changes with energy, and not on its length. The second set of values has scattering in proportion to the density of states, which in doped crystals missed measurements by more, nearly always falling short, and sometimes had the wrong sign.", "Doping only moves the Fermi level in the static crystal's bands, which is crude at 10²¹ per cm³. Phonon drag and polarons are left out, and whether the crystal can be so doped or so heated isn't calculated.", "The remaining notes are on the crystal's structure and ground state.", "Nd is calculated as trivalent, with its 4f electrons held in the core, so their moment and levels are left out. Its PAW file is pslibrary's, regenerated with an added f projector that was set by agreement with VASP.", "The gap in r²SCAN is usually too narrow, but the 4f levels that are left out, above all Pr's and Tb's, can really lie inside a wide gap, and make the real one narrower still.", "The ground state's values with spin–orbit coupling are our DFT code's without it, plus the changes that VASP finds in r²SCAN, since our DFT code can't add it with our PAW files that hold 4f electrons in the core."], "caution": "Some of these results are doubtful; see the notes after them.", "structure": {"cell": {"a": 13.905, "b": 3.819, "c": 10.279, "beta": 121.03}, "sites": [["Nd", "4i", 0.1198, 0, 0.4588], ["Nd", "4i", 0.3406, 0, 0.2007], ["Hg", "4i", 0.3852, 0, 0.8388], ["O", "4i", 0.0805, 0, 0.6541], ["O", "4i", 0.2706, 0, 0.3883], ["O", "4i", 0.2974, 0, 0.9417], ["O", "4i", 0.4632, 0, 0.7231]], "relaxed_in": "r²SCAN", "starting_structure": "a calculated one from the Materials Project"}, "values": {"net_doping_per_cm3": [1e+18, 1e+19, 1e+20, 1e+21], "seebeck_coefficient_microvolt_per_K": {"300 K": [753, 554, 356, 161], "600 K": [798, 599, 401, 200], "900 K": [833, 635, 437, 238]}, "seebeck_coefficient_with_scattering_by_density_of_states_microvolt_per_K": {"300 K": [710, 512, 316, 133], "600 K": [781, 583, 385, 188], "900 K": [818, 620, 421, 223]}, "seebeck_coefficient_by_axis_microvolt_per_K": {"best conducting": {"300 K": [758, 560, 362, 168], "600 K": [800, 602, 403, 202], "900 K": [832, 633, 435, 236]}, "second": {"300 K": [751, 553, 354, 156], "600 K": [797, 598, 400, 200], "900 K": [833, 635, 437, 239]}, "third": {"300 K": [742, 543, 345, 148], "600 K": [792, 594, 395, 196], "900 K": [839, 641, 443, 247]}}, "conductivity_over_relaxation_time_1e18_per_ohm_m_s": {"300 K": [0.0057, 0.057, 0.57, 5.1], "600 K": [0.0037, 0.037, 0.36, 3.3], "900 K": [0.0027, 0.027, 0.26, 2.5]}, "conductivity_over_relaxation_time_by_axis_1e18_per_ohm_m_s": {"best conducting": {"300 K": [0.0083, 0.083, 0.82, 7.5], "600 K": [0.0055, 0.055, 0.55, 5.1], "900 K": [0.004, 0.04, 0.4, 3.8]}, "second": {"300 K": [0.0058, 0.058, 0.57, 5.1], "600 K": [0.0037, 0.037, 0.36, 3.3], "900 K": [0.0027, 0.027, 0.26, 2.5]}, "third": {"300 K": [0.003, 0.03, 0.3, 2.5], "600 K": [0.0018, 0.018, 0.18, 1.6], "900 K": [0.0013, 0.013, 0.13, 1.2]}}, "fermi_level_below_the_valence_band_top_eV": {"300 K": [-0.17, -0.11, -0.05, 0.02], "600 K": [-0.4, -0.28, -0.16, -0.03], "900 K": [-0.64, -0.46, -0.28, -0.09]}, "conductivity_mass_in_electron_masses": {"300 K": [4.9, 4.9, 5.0, 5.6], "600 K": [7.7, 7.7, 7.8, 8.5], "900 K": [11, 11, 11, 11]}, "seebeck_mass_in_electron_masses": {"300 K": [7.5, 7.4, 7.4, 6.8], "600 K": [5.3, 5.3, 5.2, 4.8], "900 K": [4.6, 4.6, 4.6, 4.4]}, "highest_power_factor_over_relaxation_time_1e10_W_per_m_K2_s": {"300 K": 13, "600 K": 13, "900 K": 14}, "doping_at_that_power_factor_per_cm3": {"300 K": 8e+20, "600 K": 1e+21, "900 K": 1e+21}, "seebeck_coefficient_at_that_power_factor_microvolt_per_K": {"300 K": 184, "600 K": 200, "900 K": 238}, "gap_of_these_bands_eV": 2.78}, "ground_state": {"method": "r²SCAN", "program": "our DFT code", "energy_above_hull_meV_per_atom": 0, "magnetic_order_without_4f_moments": "none"}, "notes_on_the_results": {"notes": ["The bands have a gap of 2.78 eV, against a gap of 2.78 eV without spin–orbit coupling. The 4f electrons of Nd are held in the core. That leaves out their moments, which would scatter the carriers, and their levels, which may lie in the gap and trap them.", "Within 0.3 eV of their top, the valence bands have maxima at the zone-boundary point k = (0.5, 0.5, −0.5) (one valley), at the zone-boundary point k = (1, 0, −0.5) (one valley, 0.05 eV lower), at a point near k = (0.54, 0.39, −0.28) (4 valleys, 0.18 eV lower), at the zone-boundary point k = (0, 0, 0.5) (one valley, 0.20 eV lower) and further off at other points. Here k is in the reciprocal axes of the conventional cell. Valleys with a barrier of under 15 meV between them count as one.", "The highest power factor is sought among the dopings of 10¹⁷ to 10²¹ per cm³ that give the coefficient the carriers' own sign, and leave the Fermi level within 0.5 eV of the gap. At 600 and 900 K it is still rising at one of those limits."]}, "run_times": {"this_property": ["VASP, r²SCAN single point (14 atoms, 20 k-points, light settings): 91 s on 4 vCPUs (AMD EPYC).", "VASP, r²SCAN single point (14 atoms, 108 k-points): 3.1 min on 16 vCPUs (Intel Xeon).", "VASP, r²SCAN single point with band energies (14 atoms, 48 k-points, bands at 108 k-points): 4.8 min on 16 vCPUs (AMD EPYC).", "VASP, r²SCAN+SOC single point with band energies, 2 runs (14 atoms, 48 k-points): 24 min (bands at 53 k-points) and 28 min (bands at 87 k-points) on 16 vCPUs (AMD EPYC).", "BoltzTraP2, band interpolation and Boltzmann transport (14 atoms, 12 bands, 100 irreducible k-points): 4 s on 4 vCPUs (AMD EPYC).", "BoltzTraP2, band interpolation and search for valleys (14 atoms, 12 bands, 100 irreducible k-points): 4 s on 4 vCPUs (AMD EPYC).", "Together these used 16 vCPU-hours."]}}